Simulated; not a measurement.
{"formula": "Mg2WCo5B2", "space_group": "P4/mbm", "property": "electric field gradients and quadrupole couplings", "method": {"name": "r²SCAN", "program": "dft", "known_error": "In our tests on 74 crystals, none a known magnet or with a U, 83 quadrupole couplings lay typically 10% from the measured ones, but small ones can be far off, and in four salts with nearly degenerate d orbitals Fe's Mössbauer splittings were mostly 1.6 to 3 times too large."}, "notes": ["The gradients are for atoms at rest. Vzz is the tensor's principal value of largest size. A coupling is the size of eQVzz/h, for the isotope's tabulated quadrupole moment Q (Stone, IAEA, INDC(NDS)-0833, 2021). A site's number counts its element's sites in the structure's order.", "Spin–orbit coupling is left out, which can move the gradients at and beside W. In our tests it moved some heavy elements' by next to nothing, and Bi's in Bi₂Se₃ by over half.", "We haven't compared a gradient at W with measurement, so the known error doesn't cover it.", "The gradients are those of the magnetic state, whose order, uneven filling of the orbitals or slight distortion can give a site a gradient or an asymmetry that the structure's symmetry forbids. Where it makes a site's atoms differ, the largest is given. An NQR line leaves out the hyperfine field of that order, which would split it.", "The remaining notes are on the crystal's structure and ground state.", "r²SCAN puts the magnetic metals Cr, Fe and Co too low in energy beside many of their compounds, so one that has been made can seem unstable, most of all where that element is among its competing phases.", "r²SCAN can give a metal moments that are too large, or that the real one lacks, and can choose the wrong order."], "caution": "Some of these results are doubtful; see the notes after them.", "structure": {"cell": {"a": 8.967, "c": 2.747}, "sites": [["Mg", "4g", 0.1786, 0.6786, 0], ["W", "2a", 0, 0, 0], ["Co", "2c", 0, 0.5, 0.5], ["Co", "8j", 0.0673, 0.2248, 0.5], ["B", "4g", 0.3824, 0.8824, 0]], "relaxed_in": "r²SCAN", "starting_structure": "a calculated one from the Alexandria database"}, "values": {"sites": {"Mg": {"Vzz_1e21_V_per_m2": 0.44, "asymmetry": 0.56, "isotope": "25Mg", "quadrupole_coupling_size_MHz": 2.14, "highest_NQR_line_MHz": 0.608}, "W": {"Vzz_1e21_V_per_m2": -16.3, "asymmetry": 0.0}, "Co1": {"Vzz_1e21_V_per_m2": 4.87, "asymmetry": 0.44, "isotope": "59Co", "quadrupole_coupling_size_MHz": 49.5, "highest_NQR_line_MHz": 10.4}, "Co2": {"Vzz_1e21_V_per_m2": -1.15, "asymmetry": 0.51, "isotope": "59Co", "quadrupole_coupling_size_MHz": 11.7, "highest_NQR_line_MHz": 2.44}, "B": {"Vzz_1e21_V_per_m2": -0.09, "asymmetry": 0.79, "Vzz_axis": "along c", "isotope": "11B", "quadrupole_coupling_size_MHz": 0.092, "highest_NQR_line_MHz": 0.05}}}, "ground_state": {"method": "r²SCAN", "program": "dft", "energy_above_hull_meV_per_atom": 110, "magnetic_order": "antiferromagnetic"}, "notes_on_the_results": {"notes": ["By Löwdin's projections, B's p orbital along the axis of Vzz holds 0.92 electrons, and the two across it 1.02 each on average. These counts move charge from anions to cations, so they compare only between sites with like neighbours, and to about 0.03 electron. In our tests an imbalance of under 0.2 electron followed the gradient poorly.", "At Mg, W, Co1 and Co2, a coarser mesh of k-points may change the gradient by up to a quarter, or by 0.04 × 10²¹ V/m² where it is small.", "The remaining notes are on the crystal's structure and ground state.", "Against the structure on which the magnetic orders were first compared, the lowest one's relaxation strains the crystal by up to 2.5%."]}, "run_times": {"this_property": ["r²SCAN single point with electric field gradients, 2 runs (40 atoms, spin-polarised): 4.3 min (128 k-points) and 9.6 min (250 k-points) on 16 vCPUs (Intel Xeon).", "r²SCAN single point (40 atoms, 192 k-points, spin-polarised): 4.0 min on 16 vCPUs (Intel Xeon).", "Together these used 4.8 vCPU-hours."]}}